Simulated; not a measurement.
{"formula": "SrEuHf2O6", "space_group": "Cmmm", "property": "band gap", "method": {"name": "HSE06, without phonons or spin–orbit coupling", "program": "our DFT code", "known_error": "In our tests on three rock-salt chalcogenides of divalent europium, HSE06's gap was 1 to 1.5 eV narrower than the measured one, and we have no test on its other compounds."}, "notes": ["Whether the gap is direct is judged in the zone of the magnetic cell, which is twice as large as the crystal's primitive cell and folds its bands.", "With divalent europium this gap depends on the code: VASP's is usually about 0.3 eV narrower than our DFT code's.", "HSE06 with spin–orbit coupling isn't set up here for magnets.", "The remaining notes are on the crystal's structure and ground state.", "r²SCAN can make the volume of a compound of divalent Eu 5% too small.", "r²SCAN puts europium's filled 4f states too high, so the real gap may be much wider than r²SCAN's.", "The ground state's two gaps alone don't show whether spin–orbit coupling has inverted the bands.", "r²SCAN can choose the wrong magnetic order, or give one to a crystal that really has none."], "caution": "The crystal's structure or ground state is in some doubt; see the notes after the results.", "values": {"band_gap_eV": 2.27, "gap_type": "direct", "least_direct_gap_eV": 2.27, "band_gap_with_spin_orbit_eV": null}, "structure": {"cell": {"a": 8.11, "b": 8.123, "c": 4.153}, "sites": [["Sr", "2a", 0, 0, 0], ["Eu", "2b", 0.5, 0, 0], ["Hf", "4f", 0.25, 0.25, 0.5], ["O", "4e", 0.25, 0.25, 0], ["O", "4h", 0.3034, 0, 0.5], ["O", "4j", 0, 0.1968, 0.5]], "relaxed_in": "r²SCAN", "starting_structure": "a calculated one, made by putting other elements into a structure from the Materials Project or the Crystallography Open Database and relaxing it with the learned potential PET-OMat"}, "ground_state": {"method": "r²SCAN", "program": "our DFT code", "energy_above_hull_meV_per_atom": 22, "band_gap_eV": 0.31, "band_gap_with_spin_orbit_eV": 0.11, "magnetic_order": "antiferromagnetic", "kind_of_order_is_decided_in_this_method": false}, "notes_on_the_results": {"notes": ["The remaining notes are on the crystal's structure and ground state.", "The magnetic order is undecided, since the lowest states are too close to rank with confidence.", "The gap depends on the order: in r²SCAN and on the same k-points, another state, with a net moment of 7.0 μB per formula unit, has a gap that is 0.12 eV narrower."]}, "run_times": {"this_property": ["Our DFT code, HSE06 single point with band energies (20 atoms, 32 k-points, bands at 1 k-point, spin-polarised): 61 s on 16 vCPUs (Intel Xeon)."]}}